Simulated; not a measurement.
{"formula": "RbCd(SO4)2", "space_group": "P-3", "property": "Bader charges", "method": {"name": "r²SCAN, with Bader's analysis of the density", "program": "our DFT code", "known_error": "In our tests on over 100 crystals, our DFT code's and VASP's mean charges of an element differed by 0.01 e in the median, and by about 0.3 e at most, in perchlorates, where our DFT code's match a calculation with all the electrons."}, "notes": ["Sites are numbered by element in the order of the structure's list, and are given only where an element's atoms differ by 0.05 e or more.", "A Bader charge is not an oxidation state: in a salt it's usually smaller, and in an alloy it also counts how the atoms share the space.", "Our own script averages the atoms' charges, and gives any maximum of the density on a bond between two like atoms of a non-metal or metalloid to those atoms.", "Electrons between the atoms, as in an electride, count as an atom's unless the density has a maximum there.", "The remaining notes are on the crystal's structure and ground state.", "Without a U, r²SCAN can turn an insulating oxide or halide with moments into a metal.", "r²SCAN can give a metal moments that are too large, or that the real one lacks, and can choose the wrong order."], "caution": "The crystal's structure or ground state is in some doubt; see the notes after the results.", "values": {"mean_charges_e": {"Rb": 0.92, "Cd": 1.53, "S": 4.08, "O": -1.33}, "charges_of_unlike_sites_e": {"O1": -1.37, "O2": -1.31}, "mean_basin_volumes_Å3": {"Rb": 26.6, "Cd": 13.9, "S": 3.6, "O": 16.5}}, "structure": {"cell": {"a": 4.98, "c": 8.556}, "sites": [["Rb", "1a", 0, 0, 0], ["Cd", "1b", 0, 0, 0.5], ["S", "2d", "1/3", "2/3", 0.2764], ["O", "2d", "1/3", "2/3", 0.1056], ["O", "6g", 0.0596, 0.3799, 0.3351]], "relaxed_in": "r²SCAN", "starting_structure": "a calculated one from the Alexandria database"}, "ground_state": {"method": "r²SCAN", "program": "our DFT code", "energy_above_hull_meV_per_atom": 82, "magnetic_order": "ferromagnetic", "kind_of_order_is_decided_in_this_method": false}, "notes_on_the_results": {"notes": ["The basins leave out 2% of the cell, where the density is under 0.001 electrons per bohr³.", "The remaining notes are on the crystal's structure and ground state.", "The magnetic order is undecided, since a rougher run with opposed spins, which are slight within the atomic spheres, ended near or below parallel spins and wasn't followed up.", "The ground state's Fermi level lies about 0.1 eV below a gap of about 5.2 eV, with 1 hole between them for every 12 atoms."]}, "run_times": {"this_property": ["Our DFT code, r²SCAN single point with Bader charges (12 atoms, 576 k-points, spin-polarised): 39 s on 16 vCPUs (Intel Xeon)."]}}